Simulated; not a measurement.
{"formula": "Si2C2H3Cl5", "space_group": "P-1", "property": "band gap under pressure", "method": {"name": "r²SCAN+rVV10, from cells of slightly less and more volume with the shape and atoms relaxed, at 0 K", "program": "dft", "known_error": "In our tests of r²SCAN on nine mostly stiff crystals without moments, the gap's dE/d ln V was on average 1.0 eV from the measured one and its dE/dP 7 meV per GPa, though a soft crystal's error per GPa can be many times that."}, "notes": ["Its molecules, chains or layers are only weakly bound to one another, so the modulus, and any slope per GPa, is rough.", "The remaining notes are on the crystal's structure and ground state.", "In a crystal of molecules, the gap in r²SCAN+rVV10 was typically 35 to 45% narrower than by G₀W₀ in our tests."], "caution": "Some of these results are doubtful; see the notes after them.", "values": {"gap_slope_with_pressure_meV_per_GPa": 46.0, "gap_slope_with_log_volume_eV": -0.46, "least_direct_gap_slope_with_log_volume_eV": -0.7, "hydrostatic_bulk_modulus_GPa": 10.0}, "structure": {"cell": {"a": 6.124, "b": 8.277, "c": 8.92, "alpha": 90.12, "beta": 82.17, "gamma": 79.84}, "sites": [["Si", "2i", 0.0038, 0.4536, 0.1833], ["Si", "2i", 0.1899, 0.163, 0.7389], ["C", "2i", 0.0195, 0.2983, 0.0288], ["C", "2i", 0.1408, 0.3416, 0.8731], ["H", "2i", 0.1029, 0.1807, 0.0677], ["H", "2i", 0.152, 0.7171, 0.9812], ["H", "2i", 0.3108, 0.3611, 0.8859], ["Cl", "2i", 0.1036, 0.9054, 0.2947], ["Cl", "2i", 0.1532, 0.6271, 0.6228], ["Cl", "2i", 0.3282, 0.4695, 0.2107], ["Cl", "2i", 0.363, 0.2079, 0.5379], ["Cl", "2i", 0.3746, 0.9686, 0.833]], "relaxed_in": "r²SCAN+rVV10", "starting_structure": "a measured one from the Crystallography Open Database"}, "ground_state": {"method": "r²SCAN+rVV10", "program": "dft", "energy_above_hull_meV_per_atom": 32, "band_gap_eV": 5.63, "magnetic_order": "none"}, "notes_on_the_results": {"notes": ["With 2% less and more volume (steps of 0.02 in ln V), and the shape and atoms relaxed, the pressure changes by +0.22 and −0.18 GPa, which is a bulk modulus of 10.0 GPa. Each 1% of volume changes a by 0.36%, b by 0.41% and c by 0.28%, and the angles too.", "The r²SCAN+rVV10 gap changes by +10 meV when squeezed and by −9 meV when stretched, so dE/d ln V is −0.46 eV and dE/dP is 46.0 meV per GPa.", "The least direct gap changes by +15 meV when squeezed and by −13 meV when stretched, so its dE/d ln V is −0.70 eV and its dE/dP is 70.0 meV per GPa.", "A slope of under 1 eV in the volume is within the method's error, so even its sign is unsure."]}, "run_times": {"this_property": ["r²SCAN+rVV10 relaxation in a fixed cell, 11 runs (24 atoms, 90 k-points): from 24 s (2 steps) to 77 s (6 steps) on 16 vCPUs (Intel Xeon), summing to 7.5 min.", "r²SCAN+rVV10 single point with band energies, 3 runs (24 atoms, 24 k-points): from 14 s (bands at 49 k-points) to 31 s (bands at 80 k-points) on 16 vCPUs (Intel Xeon), summing to 62 s.", "Together these used 2.3 vCPU-hours."]}}